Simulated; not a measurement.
{"formula": "Ag2SO4", "space_group": "Fddd", "property": "relaxed structure and ground state", "method": {"name": "PBEsol", "program": "VASP 6.6.1", "in_general": "The crystal is relaxed with density functional theory in VASP, a plane-wave PAW code, using PBEsol, a GGA functional, with spin. DFT starts from a learned potential's guess (PET-MAD or PET-OMat) where that lies near the starting structure, and from the starting structure too where the guess goes far. A few collinear magnetic orders are tried wherever a moment survives, and the relaxation keeps the starting symmetry unless such an order lowers it. All this is at 0 K, for perfectly ordered crystals, without zero-point energy, spin–orbit coupling, a Hubbard U or long-range dispersion forces. VASP gives the energies, forces and stresses, and our own optimiser moves the atoms and the cell, with the stress corrected for the finite cutoff."}, "values": {"volume_Å3_per_atom": 13.55, "density_g_per_cm3": 5.46, "formation_energy_eV_per_atom": -0.875, "band_gap_eV": 1.07, "least_direct_gap_eV": 1.37, "magnetic_order": "none"}, "structure": {"origin_choice": 2, "cell": {"a": 5.464, "b": 11.35, "c": 12.232}, "sites": [["Ag", "16f", 0.125, 0.4213, 0.125], ["S", "8a", 0.125, 0.125, 0.125], ["O", "32h", 0.0302, 0.2975, 0.4457]], "relaxed_in": "PBEsol", "starting_structure": "a measured one from the Crystallography Open Database", "before_relaxation": {"space_group": "Fddd", "origin_choice": 2, "cell": {"a": 5.796, "b": 10.224, "c": 12.667}, "sites": [["Ag", "16f", 0.125, 0.4437, 0.125], ["S", "8a", 0.125, 0.125, 0.125], ["O", "32h", 0.0192, 0.2888, 0.4429]]}}, "measured": ["Measured at an unlisted temperature: a = 5.796 Å, b = 10.224 Å and c = 12.667 Å (Brese et al., Journal of Solid State Chemistry, 1990; COD 1509700). The relaxed volume is 1.1% larger. In the measured cell, the relaxed fractional coordinates put every atom within 0.23 Å of its measured place."], "notes_on_the_results": {"notes": ["Relaxed Ag₂SO₄: space group Fddd, 14 atoms in the primitive cell, 13.55 Å³ per atom, 5.46 g/cm³", "Neighbours: Ag has 6 O (2 at 2.28, 2 at 2.52 and 2 at 2.76 Å) and 2 Ag at 2.93 Å. S has 4 O at 1.50 Å. O has 1 S at 1.50 Å and 3 Ag (1 at 2.28, 1 at 2.52 and 1 at 2.76 Å).", "Formation energy: −0.875 eV per atom, from fcc Ag (space group Fm-3m), orthorhombic S₈ (space group Fddd) and O₂ molecules.", "Magnetism: no moments. No lower state came from starting with parallel or opposed spins.", "Band gap (PBEsol): 1.07 eV, indirect, from a point near k = (0, 0, 0.85) to Γ. The least direct gap is 1.37 eV, at Γ. Here k is in the reciprocal axes of the conventional cell."]}, "run_times": {"this_calculation": ["VASP, PBEsol single point, 4 runs (14 atoms): from 22 s (32 k-points, light settings) to 59 s (108 k-points) on 16 vCPUs, summing to 3.0 min.", "The learned potential PET-OMat, finite-difference Hessian to precondition DFT's relaxation, 2 runs (14 atoms): 9 to 13 s each on 4 vCPUs.", "VASP, PBEsol relaxation, 2 runs (14 atoms, 32 k-points): 84 s (3 steps) and 7.2 min (12 steps) on 16 vCPUs.", "VASP, PBEsol single point with band energies (14 atoms, 48 k-points, bands at 94 k-points): 2.6 min on 16 vCPUs (AMD EPYC).", "Together these used 3.8 vCPU-hours."]}}